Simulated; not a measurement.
{"formula": "Ca2Ir4PtB4", "space_group": "Fmmm", "property": "electric field gradients and quadrupole couplings", "method": {"name": "r²SCAN", "program": "dft", "known_error": "These runs use's own PAW data, which differ from the ground state's."}, "notes": ["The gradients are for atoms at rest. Vzz is the tensor's principal value of largest size. A coupling is the size of eQVzz/h, for the isotope's tabulated quadrupole moment Q (Stone, IAEA, INDC(NDS)-0833, 2021). A site's number counts its element's sites in the structure's order.", "Spin–orbit coupling is left out, which can move the gradients at and beside Ir and Pt. In our tests it moved some heavy elements' by next to nothing, and Bi's in Bi₂Se₃ by over half.", "We haven't compared a gradient at Pt with measurement, so the known error doesn't cover it."], "caution": "Some of these results are doubtful; see the notes after them.", "values": {"sites": {"Ca": {"Vzz_1e21_V_per_m2": -3.0, "asymmetry": 0.72, "isotope": "43Ca", "quadrupole_coupling_size_MHz": 2.96, "highest_NQR_line_MHz": 0.599}, "Ir1": {"Vzz_1e21_V_per_m2": 20.5, "asymmetry": 0.14, "Vzz_axis": "at 71° to its shortest bond (to B)", "isotope": "191Ir", "quadrupole_coupling_size_MHz": 405, "highest_NQR_line_MHz": 203}, "Ir2": {"Vzz_1e21_V_per_m2": 28.2, "asymmetry": 0.03, "Vzz_axis": "along b", "isotope": "191Ir", "quadrupole_coupling_size_MHz": 557, "highest_NQR_line_MHz": 279}, "Pt": {"Vzz_1e21_V_per_m2": -22.7, "asymmetry": 0.94}, "B": {"Vzz_1e21_V_per_m2": 0.79, "asymmetry": 0.39, "isotope": "11B", "quadrupole_coupling_size_MHz": 0.776, "highest_NQR_line_MHz": 0.397}}}, "structure": {"cell": {"a": 5.543, "b": 9.795, "c": 11.314}, "sites": [["Ca", "8i", 0, 0, 0.3588], ["Ir", "8e", 0.25, 0.25, 0], ["Ir", "8f", 0.25, 0.25, 0.25], ["Pt", "4a", 0, 0, 0], ["B", "16m", 0, 0.1628, 0.1314]], "relaxed_in": "r²SCAN", "starting_structure": "a calculated one, made by putting other elements into a structure from the Materials Project or the Crystallography Open Database and relaxing it with the learned potential PET-OMat"}, "ground_state": {"method": "r²SCAN", "program": "dft", "energy_above_hull_meV_per_atom": 9, "magnetic_order": "none"}, "notes_on_the_results": {"notes": ["By Löwdin's projections in the DFT code, Ir1's d orbitals hold 7.92 electrons, and dxy + dx²−y² − (dxz + dyz)/2 − dz² is −0.25, with z along the axis of Vzz; Ir2's d orbitals hold 7.85 electrons, and dxy + dx²−y² − (dxz + dyz)/2 − dz² is −0.41, with z along the axis of Vzz. These counts move charge from anions to cations, so they compare only between sites with like neighbours, and to about 0.03 electron. A positive imbalance makes Vzz more positive, but uneven p orbitals, which aren't counted, often outweigh it.", "The gradient at Pt is what is left of large parts that cancel.", "The gradient at Ir1 and Ir2 is less sure than the known error says.", "At Ca, Pt and B, a coarser mesh of k-points may change the gradient by up to a quarter, or by 0.04 × 10²¹ V/m² where it is small.", "Where the asymmetry is near 1, Vzz's sign and axis say little."]}, "run_times": {"this_property": ["r²SCAN single point with electric field gradients (11 atoms, 1,372 k-points): 2.5 min on 4 vCPUs (Intel Xeon).", "r²SCAN single point with electric field gradients on a coarser k-mesh as a check (11 atoms, 675 k-points): 45 s on 4 vCPUs (Intel Xeon).", "r²SCAN single point (11 atoms, 675 k-points): 13 s on 16 vCPUs (AMD EPYC).", "Together these used 16 vCPU-minutes."]}}